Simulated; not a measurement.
{"formula": "KH", "space_group": "Fm-3m", "property": "point defect", "of": {"defect": "Ba on K's site"}, "method": {"name": "r²SCAN supercell at one k-point, searched from several starting structures in PBEsol, corrected for its size, and set against HSE06's band edges", "program": "VASP 6.6.1, with our DFT code for the band edges and the permittivity, and pydefect 0.10.1 for the correction", "known_error": "Twenty donors' levels were 0.15 eV from measured ones on average, but the seven deeper than 0.1 eV were 0.4 off and the worst 1.4; formation energies were 0.5 eV off for Schottky and Frenkel pairs, nearly all in halides, and a like calculation of neutral oxygen vacancies was 0.8 eV off."}, "notes": ["The remaining notes are on the crystal's structure and ground state.", "The gap in r²SCAN is typically 20 to 30% too narrow, by our tests."], "caution": "Some of these results are doubtful; see the notes after them.", "values": {"host_band_gap_eV": 4.5, "stable_charges": [1, 0], "further_charges_may_be_stable": true, "transition_levels": [{"charges": "+1/0", "above_valence_band_eV": null, "below_conduction_band_eV": null}], "formation_energy_with_fermi_level_at_valence_band_top_eV": {"+1": -2.46, "0": null, "-1": 5.78}, "formation_energy_with_fermi_level_in_mid_gap_eV": -0.21, "growth_for_these_energies": {"chemical_potentials_from_elements_at_0_K_eV": {"Ba": -0.74, "K": 0.0}, "in_equilibrium_with": ["elemental K", "solid BaH₂ from the Materials Project"]}, "unpaired_electrons": {"+1": 0, "0": 1}}, "structure": {"cell": {"a": 5.658}, "sites": [["K", "4a", 0, 0, 0], ["H", "4b", 0.5, 0.5, 0.5]], "relaxed_in": "r²SCAN", "starting_structure": "a measured one from the Crystallography Open Database"}, "ground_state": {"method": "r²SCAN", "program": "our DFT code", "energy_above_hull_meV_per_atom": 0, "magnetic_order": "none"}, "repeats": [{"of": "the study of a defect", "report": ["Where the record gives no value, any figure that this repeat has for it isn't a value either.", "With r²SCAN, our DFT code recomputed the charge states that are stable or nearly so, on VASP's structures, with its own PAW files and elemental energies. The conditions of growth, the permittivity and HSE06's shift of the band edges weren't recomputed. Our DFT code's orbitals weren't examined, so VASP's runs decide which states count, and which of them move with a band edge. VASP's values are in brackets. Counting from the valence-band top, it has (+1/0) at 3.23 eV (3.21 eV). The defect's formation energy in mid-gap is −0.26 eV (−0.21 eV), and its emission peaks at 2.67 eV (2.65 eV). The band is 0.53 eV wide (0.53 eV) at 300 K, but that keeps the phonons' energy from VASP's forces. The light is that of the transition that was picked from VASP's levels, and its relaxation is 0.56 eV (0.56 eV).", "VASP finds no acceptor level, and the states that our DFT code repeated give none.", "The light's figures are only for information in both codes.", "The repeat doesn't remove any doubt that the notes give."], "run_times": {"this_calculation": ["Our DFT code, r²SCAN single point, 3 runs (54 atoms, 1 k-point): from 6 s to 16 s (charged cell) on 4 vCPUs, summing to 37 s.", "pydefect, finite-size charge corrections, 2 runs: 2 s each on 4 vCPUs (Intel Xeon).", "Our DFT code, r²SCAN single point with band energies, 2 runs (2 atoms, 7×7×7 k-mesh): 3 s (bands at 37 k-points) and 3 s (bands at 26 k-points) on 4 vCPUs (Intel Xeon).", "Together these used 3.1 vCPU-minutes."]}}], "notes_on_the_results": {"notes": ["Charges from +1 to −3 were calculated, in a supercell of 54 atoms whose images lie 12.0 Å apart. There, at one mean-value k-point, away from Γ, VASP relaxed 18 defect structures with PBEsol, and then, with r²SCAN, the best at each charge that the defect held. A relaxation stops, often at its first step in the second functional, once it is predicted to gain under 4 meV more in the first or 8 meV in the second, and that gain is counted. One that runs out of steps may have up to 50 meV left. The size correction (after Kumagai and Oba) uses a static permittivity of 7.1.", "Aligned by the mean electrostatic potential, HSE06's valence-band top lies 0.46 eV below r²SCAN's, and its conduction-band bottom 0.17 eV above r²SCAN's, whose gap is 3.87 eV with the supercell's settings. Unless it is said below, a deep level stays put while those edges move, so its depth changes by that edge's shift.", "It isn't known whether the defect can turn negative.", "At a charge of +1, it has 6 H at 2.68 Å, where K had 6 H at 2.83 Å. At a charge of 0 the defect has the localised electron. 49% of its orbital is on one Ba. The Ba's 6 bonds to H, of 2.68 Å, lengthen by 0.08 Å.", "By these energies the crystal can't form from H₂ at 1000 K and 1 bar (−0.71 eV for H), so the growth that needs the least of that gas is taken, whether or not it is the best.", "The following capture's numbers are only for information, and aren't settled, since the energy of one of its two charges isn't. At a charge of 0 the defect can capture a hole from the valence-band top, which frees 3.21 eV. The atoms then move, by 1.2 amu^½ Å in mass-weighted distance, and give 0.56 eV to phonons, so the emission peaks at 2.65 eV. Of that relaxation, 0.41 eV is the correction for the cell's size, mostly for the ions' polarisation beyond it. The motion and its forces are only those within the cell. By the forces that set off that motion, the phonons' mean energy is 84 meV, and so the Huang–Rhys factor is 6.6. That makes the band 0.51 eV wide at half its height in the cold, and 0.53 eV at 300 K. The two states' parabolas cross 3.2 eV up, which is the classical barrier to capture without light. Any error in HSE06's gap passes into these energies.", "At a charge of 0 the electron is loosely trapped. In our tests such ones came out up to 1.1 eV deeper than in HSE06, so that charge's energy and levels aren't settled.", "These numbers aren't settled, and are only for information. With the Fermi level at the valence-band top, the formation energy came out at 0.75 eV at a charge of 0. A localised carrier's energy is from an orbital of the distorted cell without it, and moves with its band edge from r²SCAN to HSE06. Counted from the valence-band top, the runs put the level (+1/0) at 3.21 eV.", "With the Fermi level less than 2.46 eV above the valence-band top its energy is below zero, so it would form until it had pushed the Fermi level back.", "Only the nearest neighbours are listed, so longer bonds may be left out. HSE06 often makes so wide a gap too narrow, by a few tenths of an eV or, in the widest, by over 2 eV, so levels may lie further from one edge or both than is given, and one just inside the true gap may be missed. The edges' error also passes into the formation energies of charged states, and of those with a shallow or localised carrier.", "The remaining notes are on the crystal's structure and ground state.", "Learned potentials relaxed some other structures of this formula and put them higher, and DFT didn't calculate them, so one may still be lower."]}, "run_times": {"this_property": ["Our DFT code, r²SCAN single point, 2 runs (2 atoms): 2 s (9×9×9 k-mesh) and 4 s (6×6×6 k-mesh) on 4 vCPUs.", "Our DFT code, HSE06 single point with band energies (2 atoms, 5×5×5 k-mesh, bands at 1 k-point): 2 s on 16 vCPUs (Intel Xeon).", "Our DFT code, r²SCAN single point with band energies (2 atoms, 7×7×7 k-mesh, bands at 4 k-points): 6 s on 4 vCPUs (Intel Xeon).", "Our DFT code, r²SCAN DFPT Γ-point phonons, permittivity and Born charges with their ground state (2 atoms, 6×6×6 k-mesh, further k-points of its own for the field's response): 10 s on 4 vCPUs (Intel Xeon).", "pydefect, finite-size charge corrections, 25 runs: 2 to 3 s each on 4 vCPUs (AMD EPYC), summing to 59 s.", "Its runs, timed or not, include those on the perfect crystal, and any on an element, but not those behind its hull of competing phases."]}}